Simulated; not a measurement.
{"formula": "Zr2GaSi", "space_group": "Amm2", "property": "Bader charges", "method": {"name": "r²SCAN, with Bader's analysis of the density", "program": "our DFT code", "known_error": "In our tests on over 100 crystals, our DFT code's and VASP's mean charges of an element differed by 0.01 e in the median, and by about 0.3 e at most, in perchlorates, where our DFT code's match a calculation with all the electrons."}, "notes": ["A Bader charge is not an oxidation state: in a salt it's usually smaller, and in an alloy it also counts how the atoms share the space.", "Our own script averages the atoms' charges, and gives any maximum of the density on a bond between two like atoms of a non-metal or metalloid to those atoms.", "Electrons between the atoms, as in an electride, count as an atom's unless the density has a maximum there."], "caution": "The crystal's structure or ground state is in some doubt; see the notes after the results.", "structure": {"cell": {"a": 3.801, "b": 3.848, "c": 10.081}, "sites": [["Zr", "2a", 0, 0, 0], ["Zr", "2b", 0.5, 0, 0.2869], ["Ga", "2a", 0, 0, 0.7241], ["Si", "2b", 0.5, 0, 0.5629]], "relaxed_in": "r²SCAN", "starting_structure": "a calculated one, made by putting other elements into a structure from the Materials Project or the Crystallography Open Database and relaxing it with the learned potential PET-OMat"}, "values": {"mean_charges_e": {"Zr": 1.35, "Ga": -1.19, "Si": -1.51}, "mean_basin_volumes_Å3": {"Zr": 15.7, "Ga": 20.2, "Si": 22.1}}, "ground_state": {"method": "r²SCAN", "program": "our DFT code", "energy_above_hull_meV_per_atom": 8, "magnetic_order": "none"}, "notes_on_the_results": {"notes": ["The remaining notes are on the crystal's structure and ground state.", "The crystal lies 8 meV per atom above another structure of this formula, one from Alexandria in space group P2_1/m."]}, "run_times": {"this_property": ["Our DFT code, r²SCAN single point with Bader charges (4 atoms, 2,880 k-points): 36 s on 4 vCPUs (AMD EPYC)."]}}